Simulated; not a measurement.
{"formula": "Pd5Pt5Al2", "space_group": "C2/m", "property": "Bader charges", "method": {"name": "r²SCAN, with Bader's analysis of the density", "program": "our DFT code", "known_error": "In our tests on over 100 crystals, our DFT code's and VASP's mean charges of an element differed by 0.01 e in the median, and by about 0.3 e at most, in perchlorates, where our DFT code's match a calculation with all the electrons."}, "notes": ["Sites are numbered by element in the order of the structure's list, and are given only where an element's atoms differ by 0.05 e or more.", "A Bader charge is not an oxidation state: in a salt it's usually smaller, and in an alloy it also counts how the atoms share the space.", "Our own script averages the atoms' charges, and gives any maximum of the density on a bond between two like atoms of a non-metal or metalloid to those atoms.", "Electrons between the atoms, as in an electride, count as an atom's unless the density has a maximum there.", "The values leave out spin–orbit coupling."], "values": {"mean_charges_e": {"Pd": -0.19, "Pt": -0.66, "Al": 2.13}, "charges_of_unlike_sites_e": {"Pd1": 0.07, "Pd2": -0.2, "Pd3": -0.31, "Pt1": -0.85, "Pt2": -0.2, "Pt3": -1.03}, "mean_basin_volumes_Å3": {"Pd": 15.2, "Pt": 18.2, "Al": 5.2}}, "structure": {"cell": {"a": 11.896, "b": 3.914, "c": 8.596, "beta": 117.62}, "sites": [["Pd", "2a", 0, 0, 0], ["Pd", "4i", 0.0816, 0, 0.7467], ["Pd", "4i", 0.2521, 0, 0.2624], ["Pt", "2d", 0, 0.5, 0.5], ["Pt", "4i", 0.3348, 0, 0.0005], ["Pt", "4i", 0.4003, 0, 0.7245], ["Al", "4i", 0.1566, 0, 0.4997]], "relaxed_in": "r²SCAN", "starting_structure": "a calculated one from the Alexandria database"}, "ground_state": {"method": "r²SCAN", "program": "our DFT code", "energy_above_hull_meV_per_atom": 27, "magnetic_order": "none"}, "run_times": {"this_property": ["Our DFT code, r²SCAN single point with Bader charges (12 atoms, 525 k-points): 23 s on 16 vCPUs (AMD EPYC)."]}}